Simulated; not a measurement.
{"formula": "Mg2Ag5Ga5", "space_group": "C2/m", "property": "optical response and colour of a metal", "method": {"name": "r²SCAN", "program": "dft", "known_error": "In our tests on 21 metals, its reflectance near 633 nm missed the measured one by 4 percentage points in the median, but by 19 to 28 in copper, TiN and AuAl₂, and in an earlier test by 38 in VN."}, "notes": ["The spectrum is that of independent particles, without local fields or spin–orbit coupling. The free electrons' damping isn't calculated, but taken as 0.1 eV. The transitions between bands are smeared by 0.1 eV, and their lifetimes, which would smooth peaks and dips, are left out.", "A reflectance is a flat surface's at normal incidence, and the colour is that of its mirror reflection in daylight. They and ε are means over polarisations. The film is free-standing and has that mean ε, and the sunlight is AM1.5G. The sphere is far smaller than the wavelength, and a value for a range is a mean over photon energy.", "r²SCAN puts the filled d bands of Ag too high, so any transitions from them begin too low, in a true metal by some tenths of an eV.", "The lowest plasmon is taken as the first energy at which ε₁ rises through zero with an ε₂ under 2, or under 5 if that zero is sharp. The strongest peak of energy loss can lie far higher. Over 8 eV ε₁ often grazes zero, so the plasmon can be many eV wide, and another zero could have counted. Its energy hasn't been tested against measurement."], "values": {"unscreened_plasma_energy_of_free_electrons_eV": 6.94, "least_unscreened_plasma_energy_over_polarisations_eV": 6.38, "polarisation_of_plasmon_and_onset": "in the direction in which the crystal conducts best", "lowest_plasmon_eV": 11.68, "interband_onset_eV": null, "reflectance_percent": {"450 nm": 76, "550 nm": 77, "633 nm": 77, "650 nm": 78}, "permittivity_at_633_nm": {"ε1": -22, "ε2": 20}, "interband_ε2": {"0.5 eV": 148, "0.75 eV": 86, "1 eV": 49, "1.25 eV": 33, "1.5 eV": 25, "2 eV": 19, "3 eV": 8.4, "5 eV": 3.1}, "plasmonic_quality_−ε1/ε2_at_633_nm": 1.1, "colour_CIELAB": {"L*": 90, "a*": 0, "b*": 1, "C*": 1}, "sunlight_absorbed_by_an_opaque_piece_percent": 19, "daylight_through_a_10_nm_film_percent": 19, "width_of_hyperbolic_range_eV": 0.0, "absorption_of_a_small_sphere_in_water_um2_per_um3": {"400 to 700 nm": 10, "700 to 1350 nm": 2.0}, "mean_interband_ε2_from_800_to_2500_nm": 61}, "structure": {"cell": {"a": 12.198, "b": 4.112, "c": 9.18, "beta": 115.73}, "sites": [["Mg", "4i", 0.0808, 0, 0.7472], ["Ag", "2a", 0, 0, 0], ["Ag", "4i", 0.1659, 0, 0.5007], ["Ag", "4i", 0.2511, 0, 0.2419], ["Ga", "2d", 0, 0.5, 0.5], ["Ga", "4i", 0.3396, 0, 0.0036], ["Ga", "4i", 0.4076, 0, 0.745]], "relaxed_in": "r²SCAN", "starting_structure": "a calculated one from the Alexandria database"}, "ground_state": {"method": "r²SCAN", "program": "dft", "energy_above_hull_meV_per_atom": 60, "magnetic_order": "none"}, "notes_on_the_results": {"notes": ["The free electrons' plasma energy is 6.94 eV (7.3 along b, 7.0 at 10° from a and 6.4 nearly perpendicular to the ab plane). The plasmon is given for light polarised in the direction in which the crystal conducts best. With the transitions between bands, the lowest plasmon lies at 11.68 eV, where that polarisation's ε₁ rises through zero and ε₂, with the free electrons' part, is 1.1.", "For light polarised in the direction in which the crystal conducts best, the ε₂ of the transitions between bands is already over 1 at 0.3 eV, the lowest energy that is looked at, so no onset is given. A clear window, in which it stays under 1 just above the plasmon, is looked for only where the plasmon lies under 5 eV.", "At 633 nm, by axis, ε is −30 + 20i at 21° from a, −20 + 21i at 47° from c and −17 + 18i along b. Depending on the polarisation, the reflectance runs from 73 to 83%, a contrast of 10 points.", "The absorption of a small sphere of it in water has no strong, clear peak between 0.5 and 5 eV, but rises to 168 μm² per μm³ by 5 eV. The sphere's plasmon needs ε₁ near −3.5 and a small ε₂."]}, "run_times": {"this_property": ["r²SCAN single point with independent-particle optics (12 atoms, 288 k-points, 154 bands, k·p interpolation between the k-points): 40 s on 16 vCPUs (AMD EPYC)."]}}